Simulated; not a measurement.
{"material": "amorphous SiO₂/largely crystalline HfO₂ with an oxide layer of 50% Al and 50% Bi", "family": "dipole layers between amorphous silica and largely crystalline hafnia", "design": {"dopant": "Bi", "codopant": "Al", "share": 50}, "added_cations_1e14_per_cm2": {"Al": 3.63, "Bi": 3.63}, "method": "Learned potentials made this structure. NEP89 quenched the two films, and PET-MAD relaxed them, and then, with every mass set to 25 u, melted the middle of the stack at 5000 K, held it at 3200 K for 4.5 ps, cooled it to 1400 K in 9 ps and then to 100 K, and relaxed it. r²SCAN at 500 eV (PAW, Γ point, dipole correction) then relaxed it for up to 12 steps, towards 0.12 eV/Å. Atoms tagged 0 stayed where the potentials put them, and those tagged 2 moved as one body. The undoped stacks' and crystalline oxides' values were calculated beforehand in the DFT code, with the same PAW files. A threshold shift is the vacuum step of a blank, which is the same stack with a layer of HfO₂, less this stack's.", "check_against_measurements": "This method missed its check: for six elements, differences between mean shifts were 0.32 V off, where 0.25 was allowed and predicting no change gives 0.44. That supports a large change's direction, and not its size. The other quantities are unchecked. Measured with Al alone, in other stacks: +40 mV for each 10¹⁴/cm² (Suarez-Segovia et al., IEEE Electron Device Letters), and +0.12 V for 0.56 nm of its oxide (Zheng et al., IEEE Transactions on Electron Devices, 2022). No measured shift was compared for Bi.", "limits": "There is no silicon channel, gate metal or fixed charge, and the layer was put at the interface by hand. The potentials have no explicit long-range electrostatics. PET-MAD's energies favour large dipoles more than r²SCAN's do, so it probably exaggerates differences between layers. The slab's free faces can set its gap. The melt's height is fixed by an assumed volume for each oxide, which the added thickness mostly repeats.", "note": "This is one small glass. Its step scatters from glass to glass by 0.6 to 1.2 V, depending on the layer, so only the mean of many is a prediction. A state's shares are as the DFT code divides it among the atoms, and another division would give other shares.", "zero_of_the_shifts": "The blank only adds HfO₂ to HfO₂, which should shift nothing, yet its vacuum step lies 0.26 ± 0.05 V from that of the stack with no layer, for an unknown cause. So the zero of these shifts is unsure by about that much, and those from the blank were mostly more negative than the measured ones.", "threshold_shift_of_all_cells_V": {"mean": -0.333, "standard_error": 0.073, "cells": 126, "mean_from_the_stack_with_no_layer": -0.07}, "r2SCAN": {"vacuum_step_hafnia_less_silica_eV": -0.129, "slab_gap_eV": 3.328, "highest_filled_state_shares": {"O": 0.94, "Si": 0.0, "Hf": 0.05, "Al": 0.01, "Bi": 0.0}, "lowest_empty_state_shares": {"O": 0.43, "Si": 0.01, "Hf": 0.04, "Al": 0.0, "Bi": 0.52}, "threshold_shift_V": -0.878, "largest_force_left_eV_per_angstrom": 0.112, "dopants": {"Al": {"effective_coordination_number": 4.37, "oxygen_bond_angstrom": 1.801, "share_of_its_oxygens_on_Si": 0.14, "share_of_its_oxygens_on_Hf": 0.64}, "Bi": {"effective_coordination_number": 3.55, "oxygen_bond_angstrom": 2.181, "share_of_its_oxygens_on_Si": 0.31, "share_of_its_oxygens_on_Hf": 0.54}}, "Si_O_Si_bridges": 45, "oxygens_on_one_Si": 6, "O_O_bonds": 0}, "structure_from_the_learned_potentials": {"cell_angstrom": [10.5, 10.5, 29.0], "elements": "O Si O Si O O O O O O Si O Si O O O O Si O Si O O O Si O O Si O O O O Si Si Si O O Si O Si O O O O O O O Si Si Si O Si O Si Si O Si O O O O Si O Si Si O O O O O O Si O O Hf O O Hf Hf Hf Hf O Hf O O Hf O Hf Hf Hf Hf O Hf O O O Hf O O Hf Hf O O O O O O O O O O O Hf Hf O O O O O Hf O Hf Hf O Hf Hf O O O Hf O O O O O O O Hf O O O O O O O Al O O Al Bi O O O O O O O Bi Bi Al O O Al Bi O", "tags": "01110011101001001010010001100110000011100011000111010000011110111111101121121222211212222111122112211222212212121121222121121112222112111112121111111111111111111111", "positions_angstrom": [[3.092, 1.121, 7.566], [1.106, 7.38, 12.021], [5.413, 5.936, 9.617], [5.611, 9.272, 10.678], [2.183, 6.984, 5.775], [3.866, 6.94, 7.816], [1.928, 2.233, 9.574], [0.19, 7.145, 10.65], [2.569, 0.835, 11.691], [9.058, 6.115, 8.484], [2.645, 9.928, 10.806], [5.565, 9.463, 7.408], [1.804, 0.98, 8.532], [0.403, 4.755, 9.75], [3.583, 2.873, 5.752], [0.832, 9.074, 6.413], [9.532, 2.578, 10.223], [8.568, 6.41, 6.974], [1.762, 10.148, 9.464], [7.041, 9.083, 7.969], [3.903, 4.361, 8.049], [1.999, 6.001, 12.382], [1.005, 6.893, 8.086], [4.42, 4.039, 6.535], [9.868, 6.897, 6.084], [5.237, 7.894, 11.44], [6.722, 1.23, 11.882], [9.535, 0.22, 5.405], [8.294, 2.97, 8.035], [1.835, 5.122, 16.257], [4.166, 9.823, 10.226], [8.001, 0.454, 5.938], [0.483, 0.132, 6.14], [3.167, 1.306, 5.961], [6.786, 10.088, 5.2], [8.024, 4.979, 6.351], [3.124, 5.165, 11.596], [7.214, 6.281, 11.591], [7.833, 4.797, 11.843], [7.524, 7.674, 7.216], [7.779, 2.079, 5.759], [0.487, 0.898, 7.587], [6.766, 8.975, 9.562], [9.436, 4.706, 11.919], [7.997, 10.326, 7.467], [5.934, 3.531, 6.742], [3.774, 6.914, 6.171], [8.041, 2.748, 9.657], [2.189, 2.33, 11.177], [2.123, 8.638, 11.635], [7.532, 3.424, 6.683], [4.663, 5.506, 12.094], [3.947, 5.738, 8.922], [5.308, 9.598, 5.811], [4.627, 8.132, 5.459], [0.841, 7.464, 6.563], [4.285, 0.281, 5.393], [7.203, 1.505, 10.317], [6.207, 10.199, 11.831], [7.85, 1.196, 13.078], [7.476, 1.021, 14.671], [4.343, 5.45, 5.707], [0.033, 6.272, 9.26], [5.676, 6.39, 11.135], [7.385, 4.012, 10.474], [0.872, 2.981, 11.861], [3.224, 3.541, 11.573], [2.887, 5.756, 10.099], [6.892, 2.472, 15.252], [1.712, 0.873, 5.328], [10.338, 3.784, 10.923], [5.562, 2.219, 12.389], [3.775, 3.127, 21.793], [6.724, 8.35, 18.497], [4.212, 8.54, 15.38], [8.975, 8.374, 23.748], [3.237, 6.51, 16.305], [10.272, 3.122, 23.376], [2.361, 8.375, 22.275], [5.024, 3.123, 23.377], [6.496, 10.123, 21.986], [6.666, 1.418, 18.531], [2.552, 1.242, 20.188], [9.024, 6.622, 21.79], [9.302, 10.097, 19.727], [8.975, 1.376, 23.748], [10.272, 6.622, 23.376], [10.273, 10.122, 23.377], [7.609, 1.373, 22.272], [1.645, 4.651, 18.215], [5.966, 6.523, 18.536], [4.154, 3.247, 19.696], [5.497, 10.19, 17.856], [9.024, 10.122, 21.79], [3.726, 8.376, 23.751], [9.714, 6.6, 19.752], [2.732, 10.344, 17.995], [3.726, 4.879, 23.752], [2.36, 4.876, 22.276], [4.15, 6.574, 19.602], [7.868, 8.578, 20.182], [0.916, 4.873, 23.798], [3.726, 1.376, 23.75], [8.976, 4.874, 23.748], [1.247, 6.625, 21.987], [3.645, 5.36, 17.965], [9.026, 3.123, 21.789], [6.169, 8.372, 23.796], [0.02, 8.531, 19.784], [6.497, 3.122, 21.987], [7.629, 5.067, 17.054], [5.023, 10.122, 23.377], [1.426, 1.393, 18.527], [2.605, 8.479, 20.118], [6.168, 1.372, 23.798], [10.405, 1.346, 19.894], [1.246, 3.123, 21.988], [1.247, 10.125, 21.988], [7.61, 4.873, 22.272], [7.834, 1.332, 20.146], [2.359, 1.374, 22.276], [1.54, 8.487, 18.209], [0.162, 10.24, 17.761], [7.609, 8.373, 22.273], [3.978, 10.079, 19.682], [3.452, 7.777, 17.915], [2.669, 4.843, 20.145], [3.775, 10.124, 21.792], [5.023, 6.622, 23.376], [6.496, 6.622, 21.985], [3.775, 6.626, 21.792], [7.958, 4.778, 19.942], [8.586, 7.185, 18.25], [0.918, 8.373, 23.8], [8.278, 2.577, 17.958], [0.268, 3.05, 17.889], [9.331, 3.121, 19.633], [5.27, 4.858, 20.106], [1.543, 7.841, 16.136], [0.918, 1.372, 23.8], [6.877, 7.757, 16.381], [6.168, 4.872, 23.798], [0.898, 6.593, 18.493], [2.802, 2.851, 18.191], [8.38, 6.771, 16.558], [0.016, 4.722, 19.767], [8.817, 0.74, 15.52], [9.259, 9.989, 16.645], [5.924, 7.677, 14.532], [7.259, 4.37, 13.29], [9.38, 8.426, 15.909], [8.065, 10.113, 18.022], [0.343, 7.653, 13.395], [5.105, 1.335, 19.851], [5.795, 3.229, 18.302], [9.575, 5.966, 15.54], [5.46, 3.615, 13.982], [8.899, 3.678, 16.138], [0.122, 7.391, 15.132], [5.218, 8.494, 19.874], [4.774, 5.975, 15.048], [6.596, 4.856, 18.715], [4.397, 10.479, 16.035], [6.294, 10.424, 14.935]]}, "structure_after_r2SCAN": {"cell_angstrom": [10.5, 10.5, 29.0], "elements": "O Si O Si O O O O O O Si O Si O O O O Si O Si O O O Si O O Si O O O O Si Si Si O O Si O Si O O O O O O O Si Si Si O Si O Si Si O Si O O O O Si O Si Si O O O O O O Si O O Hf O O Hf Hf Hf Hf O Hf O O Hf O Hf Hf Hf Hf O Hf O O O Hf O O Hf Hf O O O O O O O O O O O Hf Hf O O O O O Hf O Hf Hf O Hf Hf O O O Hf O O O O O O O Hf O O O O O O O Al O O Al Bi O O O O O O O Bi Bi Al O O Al Bi O", "tags": "01110011101001001010010001100110000011100011000111010000011110111111101121121222211212222111122112211222212212121121222121121112222112111112121111111111111111111111", "positions_angstrom": [[3.092, 1.121, 7.566], [1.216, 7.334, 11.887], [5.421, 5.961, 9.596], [5.666, 9.287, 10.67], [2.183, 6.984, 5.775], [3.866, 6.94, 7.816], [1.926, 2.214, 9.573], [0.229, 7.086, 10.59], [2.615, 0.76, 11.638], [9.058, 6.115, 8.484], [2.722, 9.876, 10.716], [5.565, 9.463, 7.408], [1.804, 0.98, 8.532], [0.419, 4.676, 9.652], [3.583, 2.873, 5.752], [0.832, 9.074, 6.413], [9.509, 2.519, 10.202], [8.568, 6.41, 6.974], [1.799, 10.12, 9.411], [7.041, 9.083, 7.969], [3.903, 4.361, 8.049], [2.023, 5.934, 12.343], [1.005, 6.893, 8.086], [4.42, 4.039, 6.535], [9.868, 6.897, 6.084], [5.346, 7.9, 11.445], [6.686, 1.333, 11.821], [9.535, 0.22, 5.405], [8.294, 2.97, 8.035], [2.401, 5.504, 15.656], [4.238, 9.794, 10.133], [8.001, 0.454, 5.938], [0.483, 0.132, 6.14], [3.167, 1.306, 5.961], [6.786, 10.088, 5.2], [8.024, 4.979, 6.351], [3.159, 5.093, 11.578], [7.232, 6.222, 11.607], [7.915, 4.76, 11.835], [7.524, 7.674, 7.216], [7.779, 2.079, 5.759], [0.487, 0.898, 7.587], [6.828, 8.988, 9.564], [9.521, 4.717, 11.814], [7.997, 10.326, 7.467], [5.934, 3.531, 6.742], [3.774, 6.914, 6.171], [8.021, 2.735, 9.638], [2.214, 2.269, 11.175], [2.291, 8.516, 11.454], [7.532, 3.424, 6.683], [4.681, 5.47, 12.042], [3.947, 5.738, 8.922], [5.308, 9.598, 5.811], [4.627, 8.132, 5.459], [0.841, 7.464, 6.563], [4.285, 0.281, 5.393], [7.064, 1.554, 10.213], [6.181, 10.283, 11.806], [8.014, 1.363, 12.776], [7.883, 1.008, 14.373], [4.343, 5.45, 5.707], [0.046, 6.211, 9.224], [5.698, 6.366, 11.128], [7.421, 4.011, 10.47], [0.874, 2.907, 11.824], [3.238, 3.477, 11.554], [2.885, 5.694, 10.085], [7.118, 2.195, 15.263], [1.712, 0.873, 5.328], [10.368, 3.718, 10.852], [5.613, 2.305, 12.509], [4.328, 3.403, 21.248], [7.271, 8.592, 18.037], [4.8, 8.594, 14.772], [9.529, 8.65, 23.202], [3.901, 6.805, 15.794], [10.826, 3.398, 22.83], [2.914, 8.651, 21.73], [5.578, 3.399, 22.832], [7.049, 10.399, 21.44], [7.201, 1.693, 17.893], [3.122, 1.558, 19.621], [9.578, 6.898, 21.244], [9.84, 10.41, 19.199], [9.528, 1.652, 23.202], [10.825, 6.898, 22.83], [10.827, 10.398, 22.831], [8.163, 1.649, 21.727], [2.202, 4.949, 17.615], [6.503, 6.765, 18.051], [4.687, 3.489, 19.151], [6.038, 10.378, 17.333], [9.578, 10.398, 21.245], [4.28, 8.652, 23.206], [10.393, 6.881, 19.285], [3.301, 10.634, 17.454], [4.279, 5.156, 23.206], [2.913, 5.152, 21.731], [4.703, 6.826, 19.09], [8.416, 8.92, 19.667], [1.47, 5.149, 23.252], [4.279, 1.652, 23.205], [9.529, 5.15, 23.203], [1.8, 6.901, 21.441], [4.195, 5.63, 17.421], [9.579, 3.399, 21.244], [6.722, 8.648, 23.25], [0.579, 8.837, 19.22], [7.051, 3.398, 21.442], [8.169, 5.223, 16.593], [5.577, 10.398, 22.831], [1.987, 1.679, 17.961], [3.155, 8.764, 19.577], [6.721, 1.649, 23.253], [10.976, 1.657, 19.322], [1.8, 3.399, 21.443], [1.8, 10.401, 21.442], [8.164, 5.149, 21.727], [8.364, 1.594, 19.574], [2.912, 1.65, 21.731], [2.12, 8.789, 17.683], [0.744, 10.533, 17.209], [8.163, 8.65, 21.727], [4.559, 10.336, 19.148], [4.084, 8.097, 17.392], [3.208, 5.114, 19.584], [4.328, 10.4, 21.247], [5.576, 6.898, 22.83], [7.049, 6.898, 21.44], [4.329, 6.902, 21.246], [8.459, 4.944, 19.467], [9.092, 7.296, 17.926], [1.471, 8.649, 23.254], [8.869, 2.794, 17.448], [0.81, 3.362, 17.184], [9.845, 3.396, 19.127], [5.794, 5.098, 19.589], [2.196, 8.164, 15.648], [1.471, 1.648, 23.254], [7.499, 7.922, 15.97], [6.721, 5.148, 23.252], [1.512, 6.884, 17.963], [3.342, 3.143, 17.602], [8.947, 6.89, 16.24], [0.58, 4.963, 19.161], [9.358, 0.761, 14.953], [9.839, 10.126, 16.174], [6.656, 7.838, 14.093], [7.512, 4.295, 13.318], [10.017, 8.467, 15.717], [8.623, 10.333, 17.489], [0.488, 7.76, 13.218], [5.668, 1.59, 19.254], [6.319, 3.504, 17.752], [10.229, 6.022, 15.36], [5.752, 3.699, 14.229], [9.557, 3.878, 15.682], [0.743, 7.446, 14.922], [5.77, 8.743, 19.403], [5.492, 6.069, 14.686], [7.132, 5.098, 18.222], [4.903, 10.522, 15.517], [6.857, 10.251, 14.551]]}, "run_times": ["melt and quench of 2 cells with the learned potential PET-MAD, 64 runs (164 atoms): 3,528 to 5,524 s each on 4 vCPUs (AMD EPYC).", "r²SCAN relaxation, 128 runs (164 atoms): 132 to 892 s each on 16 vCPUs (AMD EPYC, Intel Xeon).", "HSE06 single point, 4 runs (164 atoms): 434 to 742 s each on 16 vCPUs (AMD EPYC, Intel Xeon)."]}